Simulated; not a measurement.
{"formula": "C15H17AgN2O2S", "space_group": "P-1", "property": "refractive index and optical absorption", "method": {"name": "r²SCAN+rVV10 by independent particles, moved to HSE06's gap, without excitons, local fields, phonons or spin–orbit coupling", "program": "dft", "known_error": "In our tests on 54 crystals with direct gaps over 1.2 eV, it missed the refractive index measured below the gap by 3% on average, while Abbe numbers were about a quarter too high, and absorption near the edge was often only half the measured."}, "notes": ["Local fields would lower the index and the absorption most for light polarised perpendicular to its chains.", "The onsets share the error of HSE06's gap. In our tests on 80 compounds of Cu or Ag, HSE06 missed the measured gap by 0.35 eV on average, and was usually too narrow.", "Coordinates of k are in the reciprocal axes of the conventional cell.", "The remaining notes are on the crystal's structure and ground state.", "r²SCAN+rVV10 puts Cu's and Ag's filled d levels too high, so such a compound's gap is typically 0.6 to 1.1 eV too narrow, and can close."], "values": {"refractive_index_at_long_wavelengths": 1.77, "electronic_permittivity": 3.14, "refractive_index_at_589_nm": 1.81, "refractive_index_at_589_nm_by_polarisation": {"at 42° from c": 1.66, "at 58° from a": 1.87, "at 38° from a": 1.9}, "birefringence_at_long_wavelengths": 0.215, "birefringence_at_589_nm": 0.241, "abbe_number": 25, "onset_of_direct_absorption_at_1_per_μm_eV": 4.11, "onset_above_band_gap_eV": 0.12, "onset_of_direct_absorption_at_10_per_μm_eV": 4.68, "direct_absorption_at_589_nm_per_μm": 0, "efficiency_of_an_ideal_solar_cell_0.5_μm_thick_by_direct_absorption_percent": 0.0}, "structure": {"cell": {"a": 7.856, "b": 8.093, "c": 12.259, "alpha": 96.24, "beta": 95.49, "gamma": 108.18}, "sites": [["Ag", "1a", 0, 0, 0], ["Ag", "1d", 0.5, 0, 0], ["C", "2i", 0.0127, 0.5767, 0.1649], ["C", "2i", 0.0387, 0.2002, 0.4218], ["C", "2i", 0.1272, 0.7358, 0.874], ["C", "2i", 0.135, 0.5709, 0.8299], ["C", "2i", 0.159, 0.3934, 0.0765], ["C", "2i", 0.1623, 0.5596, 0.1191], ["C", "2i", 0.1551, 0.809, 0.5775], ["C", "2i", 0.1921, 0.7107, 0.4872], ["C", "2i", 0.2965, 0.5512, 0.7814], ["C", "2i", 0.3001, 0.9067, 0.6601], ["C", "2i", 0.3586, -0.002, 0.2664], ["C", "2i", 0.3651, 0.7072, 0.4758], ["C", "2i", 0.4029, 0.5996, 0.3799], ["C", "2i", 0.4948, 0.1922, 0.4423], ["C", "2i", 0.4777, 0.9058, 0.6505], ["O", "2i", 0.0854, 0.0375, 0.7669], ["O", "2i", 0.4132, 0.1766, 0.8213], ["N", "2i", 0.0172, 0.25, 0.079], ["N", "2i", 0.2716, 0.8913, 0.8774], ["H", "2i", 0.0076, 0.7058, 0.1961], ["H", "2i", 0.0548, 0.0717, 0.4251], ["H", "2i", 0.0912, 0.2441, 0.347], ["H", "2i", 0.1216, 0.2916, 0.4934], ["H", "2i", 0.08, 0.6333, 0.4244], ["H", "2i", 0.2696, 0.3719, 0.0369], ["H", "2i", 0.2796, 0.6719, 0.1154], ["H", "2i", 0.2442, 0.0387, 0.2862], ["H", "2i", 0.2839, 0.5608, 0.6928], ["H", "2i", 0.3219, 0.8566, 0.2661], ["H", "2i", 0.2787, 0.5173, 0.328], ["H", "2i", 0.3101, 0.4234, 0.7912], ["H", "2i", 0.3585, 0.1915, 0.4502], ["H", "2i", 0.3806, 0.0214, 0.1817], ["H", "2i", 0.4202, 0.6552, 0.8199], ["H", "2i", 0.4869, 0.6833, 0.328], ["H", "2i", 0.5234, 0.4858, 0.5918], ["S", "2i", 0.2619, 0.0163, 0.7854]], "relaxed_in": "r²SCAN+rVV10", "starting_structure": "a measured one from the Crystallography Open Database"}, "ground_state": {"method": "r²SCAN+rVV10", "program": "dft", "energy_above_hull_meV_per_atom": 203, "magnetic_order": "none"}, "notes_on_the_results": {"notes": ["Every transition is moved up by 1.00 eV, which makes the least direct gap 4.11 eV, as in HSE06. The band gap in HSE06 is 4.00 eV, and without phonons nothing is absorbed between the two.", "The transition across r²SCAN+rVV10's least direct gap, at a point near k = (0.21, 0.13, 0.06), is weak: its Kane energy 2|p|²/m is 0.03 eV, as a mean over polarisations. The first transition at that point whose mean Kane energy is 1 eV or more lies 1.39 eV higher.", "Some polarisation reaches 1 per μm at 4.11 eV, and at 4.69 eV all of them do, a spread of 0.58 eV. The first polarisation lies at 52° from a and the last at 29° from b, 86° apart. In between, the strongest absorption falls back to 1.4 per μm, at 4.24 eV.", "Up to 11 eV, the mean ε₂, smoothed by 0.1 eV, has peaks of 4.4 at 5.6 eV and 1.4 at 8.0 eV.", "The remaining notes are on the crystal's structure and ground state.", "Its volume ends 7% smaller than in the measured structure from which it began. The calculation leaves out thermal and zero-point expansion."]}, "run_times": {"this_property": ["HSE06 single point with band energies (76 atoms, 12 k-points, bands at 7 k-points): 42 s on 32 vCPUs (AMD EPYC).", "r²SCAN+rVV10 single point with independent-particle optics (76 atoms, 24 k-points, 303 bands, k·p interpolation between the k-points): 62 s on 16 vCPUs (AMD EPYC).", "r²SCAN+rVV10 single point with independent-particle optics (76 atoms, 24 k-points, 1 k-point for the optics, 105 empty bands): 46 s on 16 vCPUs (AMD EPYC).", "Together these used 51 vCPU-minutes."]}}